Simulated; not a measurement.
{"formula": "MgMoO4", "space_group": "P2/c", "property": "elastic stiffness", "method": {"name": "r²SCAN, from the stresses under strains of about 1% with the atoms relaxed, at 0 K", "program": "dft", "known_error": "In our tests of r²SCAN on semiconductors and insulators without moments, the bulk modulus was typically 6% from the measured one (167 crystals), and the shear modulus 4%, mostly too high (57)."}, "notes": ["The constants are the independent ones, in Voigt's notation, with x along a and y in the plane of a and b.", "The first three moduli are a polycrystal's, as Hill's means of Reuss's and Voigt's bounds, and they give the sound speeds and the Debye temperature. The hydrostatic bulk modulus is a single crystal's, in the limit of zero pressure. The minimum conductivity is Cahill's estimate of what vibrations alone would carry in the same solid fully disordered, at high temperature, and isn't the crystal's.", "An elastically stable crystal can still have unstable vibrations.", "The remaining notes are on the crystal's structure and ground state.", "A crystal with this formula and space group has been made, but this one began from another, predicted structure, and needn't have the same arrangement of atoms.", "The gap in r²SCAN is typically 20 to 30% too narrow, by our tests."], "caution": "The crystal's structure or ground state is in some doubt; see the notes after the results.", "values": {"bulk_modulus_GPa": 130, "shear_modulus_GPa": 38.3, "young_modulus_GPa": 105, "poisson_ratio": 0.37, "elastically_stable": true, "elastic_constants_GPa": {"C11": 199, "C12": 122, "C13": 103, "C22": 203, "C23": 104, "C33": 151, "C44": 32.2, "C55": 32.0, "C66": 69.9, "C15": -1.3, "C25": -1.5, "C35": 19.9, "C46": -8.2}, "density_g_per_cm3": 4.18, "hydrostatic_bulk_modulus_GPa": 126, "bulk_modulus_bounds_GPa": [126, 134], "shear_modulus_bounds_GPa": [34.7, 41.8], "universal_anisotropy_index": 1.1, "bulk_over_shear_modulus": 3.4, "young_moduli_along_x_y_z_GPa": [107, 108, 70.8], "linear_compressibilities_along_x_y_z_per_TPa": [1.58, 1.39, 5.0], "longitudinal_sound_speed_km_per_s": 6.58, "transverse_sound_speed_km_per_s": 3.03, "mean_sound_speed_km_per_s": 3.41, "debye_temperature_K": 441, "minimum_lattice_thermal_conductivity_W_per_m_K": 1.3}, "structure": {"cell": {"a": 5.361, "b": 5.38, "c": 5.659, "beta": 116.25}, "sites": [["Mg", "2e", 0, 0.1309, 0.25], ["Mo", "2f", 0.5, 0.6436, 0.25], ["O", "4g", 0.2179, 0.1406, 0.662], ["O", "4g", 0.3149, 0.3844, 0.3526]], "relaxed_in": "r²SCAN", "starting_structure": "a calculated one from the Alexandria database"}, "ground_state": {"method": "r²SCAN", "program": "dft", "energy_above_hull_meV_per_atom": 62, "magnetic_order": "none"}, "notes_on_the_results": {"notes": ["The remaining notes are on the crystal's structure and ground state.", "The crystal lies 62 meV per atom above another structure of this formula, a measured one (COD 2300504) in space group C2/m."]}, "run_times": {"this_property": ["r²SCAN relaxation in a fixed cell for the elastic constants, 9 runs (12 atoms, 120 k-points): from 6 s (1 step) to 15 s (6 steps) on 16 vCPUs (AMD EPYC), summing to 99 s."]}}